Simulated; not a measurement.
{"formula": "Ta2IrGa3", "space_group": "P6_3/mmc", "property": "plasma frequency and Fermi velocity", "method": {"name": "r²SCAN", "program": "The DFT code and BoltzTraP2 26.3.1", "known_error": "In our tests on 28 metals, its plasma frequencies missed the measured ones by 13% in the median and were mostly too high, most of all in the magnets Fe and FeSn, at 1.7 and 2.6 times the measured."}, "notes": ["BoltzTraP2 interpolated the bands from 105 irreducible k-points. The sums over the Fermi surface are at 300 K, without spin–orbit coupling. The plasma frequency is Drude's, unscreened. All electrons are taken to have one mean free path λ, which isn't calculated. Correlations that make electrons heavier are left out."], "structure": {"cell": {"a": 5.106, "c": 8.06}, "sites": [["Ta", "4f", "1/3", "2/3", 0.0727], ["Ir", "2a", 0, 0, 0], ["Ga", "6h", 0.828, 0.656, 0.25]], "relaxed_in": "r²SCAN", "starting_structure": "a calculated one from the Alexandria database"}, "values": {"plasma_frequency_eV": 3.17, "rms_fermi_velocity_1e5_m_per_s": 3.84, "resistivity_times_mean_free_path_1e-16_ohm_m2": 19.9, "lowest_plasma_frequency_eV": 2.82, "highest_plasma_frequency_eV": 3.77, "resistivity_times_mean_free_path_along_best_axis_1e-16_ohm_m2": 13.8, "resistivity_times_mean_free_path_along_worst_axis_1e-16_ohm_m2": 25.5}, "ground_state": {"method": "r²SCAN", "program": "dft", "energy_above_hull_meV_per_atom": 35, "magnetic_order": "none"}, "notes_on_the_results": {"notes": ["The plasma frequency is 2.82 eV in the ab plane and 3.77 along c, with a root mean square of 3.17. On their own k-mesh, these sums have 0.39 states per eV and atom at the Fermi level.", "The resistivity times λ is 25.5 × 10⁻¹⁶ Ω m² in the ab plane and 13.8 along c, with a harmonic mean of 19.9."]}, "run_times": {"this_property": ["r²SCAN single point with band energies (12 atoms, 320 k-points, bands at 48 k-points): 18 s on 4 vCPUs (AMD EPYC).", "r²SCAN single point with band energies, 2 runs (12 atoms, 320 k-points): 7 s (bands at 105 k-points) and 20 s (bands at 320 k-points) on 16 vCPUs (AMD EPYC).", "BoltzTraP2, band interpolation and Boltzmann transport, 2 runs (12 atoms, 5 bands): 3 s (48 irreducible k-points) and 3 s (105 irreducible k-points) on 4 vCPUs (AMD EPYC).", "Together these used 8.8 vCPU-minutes."]}}